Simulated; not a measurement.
{"formula": "Tl2GeS3", "space_group": "P-1", "property": "large polarons", "method": {"name": "r²SCAN+rVV10, by Fröhlich's model and Feynman's solution of it, from the band masses, the Born charges and the vibrations at Γ, with the response to a field in r²SCAN", "program": "dft", "known_error": "In our tests on six simple semiconductors and halides, the electrons' coupling lay within 20% of the value that follows from measurements in five (listed by Devreese, arXiv:cond-mat/0004497) and was half of it in CuCl (whose measured phonon we took from memory), and holes, edges of d or f bands and compounds of Pb, Bi or Po weren't tested."}, "notes": ["Spin–orbit coupling is left out. Where an edge is made of the levels of Tl, other than s levels, it can change that carrier's mass severalfold, and the other values change with the mass.", "Masses are in electron masses, at the polar phonons' energy from each band edge, and α is the Fröhlich coupling. The model leaves out short-range forces, which can trap a carrier whatever its α.", "Here k is in the reciprocal vectors of the cell that is given.", "The remaining notes are on the crystal's structure and ground state.", "The gap in r²SCAN+rVV10 is typically 20 to 30% too narrow, by our tests."], "caution": "The crystal's structure or ground state is in some doubt; see the notes after the results.", "structure": {"cell": {"a": 6.699, "b": 6.655, "c": 8.385, "alpha": 90.83, "beta": 68.78, "gamma": 67.44}, "sites": [["Tl", "2i", 0.1131, 0.059, 0.1714], ["Tl", "2i", 0.2548, 0.3127, 0.6126], ["Ge", "2i", 0.4307, 0.4527, 0.1862], ["S", "2i", 0.2375, 0.5284, 0.0046], ["S", "2i", 0.2454, 0.7114, 0.4142], ["S", "2i", 0.4907, 0.8842, 0.7663]], "relaxed_in": "r²SCAN+rVV10", "starting_structure": "a calculated one from the Materials Project"}, "values": {"electron_frohlich_coupling": 1.92, "electron_polaron_binding_meV": 36, "electron_polaron_mass_m_e": 0.67, "hole_frohlich_coupling": 2.28, "hole_polaron_binding_meV": 43, "hole_polaron_mass_m_e": 1.1, "mean_longitudinal_polar_phonon_meV": 18}, "ground_state": {"method": "r²SCAN+rVV10", "program": "dft", "energy_above_hull_meV_per_atom": 0, "magnetic_order": "none"}, "notes_on_the_results": {"notes": ["ε∞ is 6.85 and ε₀ is 20.2, and 1/ε∞ − 1/ε₀, as a mean over directions, is 0.0957. The longitudinal polar modes that screen most lie between 9 and 48 meV. One mean stands for them only roughly.", "Electrons, at a point near k = (−0.02, 0.2, 0.44): the conductivity mass is 0.45, and α uses ⟨√m⟩² = 0.49. Summed over the polar modes, α is 1.92, and with a mean phonon of 18 meV the length √(ħ/2mω) is 20.7 Å. The polaron is bound by 35.9 meV, and its mass is 0.67. By direction and band, the masses run from about 0.27 to 0.83 or more, so one mass stands for them only roughly. Another valley at Γ, 0.13 eV further from the gap, is left out.", "Holes, at a point near k = (0.59, 0.34, −0.02): the conductivity mass is 0.63, and α uses ⟨√m⟩² = 0.71. Summed over the polar modes, α is 2.28, and with a mean phonon of 18 meV the length √(ħ/2mω) is 17.1 Å. The polaron is bound by 43.3 meV, and its mass is 1.1. With the band's anisotropy, the coupling is taken to add to the polaron's mass as α = 2.65 would in a round band. By direction and band, the masses run from about 0.40 to 2.1 or more, so one mass stands for them only roughly.", "The remaining notes are on the crystal's structure and ground state.", "Learned potentials relaxed some other structures of this formula and put them higher, and DFT didn't calculate them, so one may still be lower."]}, "run_times": {"this_property": ["r²SCAN+rVV10 finite-difference Γ-point phonons with their ground state (12 atoms, 48 k-points): 5.8 min on 16 vCPUs (AMD EPYC).", "r²SCAN DFPT permittivity and Born charges with their ground state (12 atoms, 48 k-points, further k-points of its own for the field's response): 64 s on 16 vCPUs (Intel Xeon 6975P-C).", "r²SCAN+rVV10 single point with band energies, 2 runs (12 atoms, 36 k-points, bands at 393 k-points): 30 to 36 s each on 16 vCPUs (Intel Xeon).", "r²SCAN+rVV10 single point with band energies, 5 runs (12 atoms, 36 k-points): from 10 s (bands at 1 k-point) to 15 s (bands at 7 k-points) on 4 vCPUs (Intel Xeon), summing to 62 s.", "Together these used 2.2 vCPU-hours."]}}